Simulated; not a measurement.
{"step": "SiH* → H* + Si*", "face": "NbSi₂(10-12)", "about": "Part of a network of reactions for the thermal atomic layer deposition of NbSi2 on itself. The slab was cut from the crystal at rev-vdW-DF2's lattice (a = 4.810, c = 6.607 Å), and is 7.6 Å thick, with its lowest 52% of atoms held and Si outermost. In rev-vdW-DF2 it had the lowest surface energy, by only 1 to 3%, of 24 endings of 6 low-index faces that aren't polar, each in its smallest cell, at chemical potentials midway between those of the film's equilibria with its two neighbouring solids. In rev-vdW-DF2's tests of this slab with Cl, CO and an adatom, a finer k-mesh than the energies' moved an energy of adsorption by up to 0.006 eV (0.5%), a wider cell (where the site was the same) by 0.01 eV (1.0%), and more held layers by 0.03 eV (2.5%), where the percentages are of those energies' mean size.", "method": "Plane-wave PAW DFT in our DFT code. rev-vdW-DF2 made the structures and vibrations, from starts that learned potentials proposed, and r²SCAN+rVV10, optB88-vdW and RPBE are single points on those structures. optB88-vdW is close kin to rev-vdW-DF2, so their agreement shows little, and RPBE has no dispersion, so it binds large fragments too weakly. A star marks what is adsorbed. Each fragment is alone in its cell on a clean face, where a film that grows is crowded and rough. Energies are electronic, with no zero-point energy unless they say so. The slab is Nb27Si60, with its lowest 45 atoms held, in a cell of 1.53 nm² by 22.5 Å, with a dipole correction. Its k-mesh is 2×2 shifted for structures and 3×3 shifted for energies, which are extrapolated from a Gaussian smearing of 0.2 eV. Each energy had a search for lower electronic states. rev-vdW-DF2's also tested for a magnet, and the other methods have spin only where it found one. Wavenumbers are with the slab held still, so by the reduced mass the stretch of a bond to one of its atoms is too low, by up to about half where that atom is much the lighter. Reactants and products are each at their lowest found, and apart, from runs that aren't among those timed here. Atoms count as bonded within 1.22 times the sum of their covalent radii plus 0.1 Å, and hollows of different stacking aren't told apart.", "search": "The learned potential PET-MAD began 18 scans and 40 guesses with the bonds half made, and refined the lowest, which it also tried at 24 other places. Another learned potential climbed from 32 copies of the lowest tops. DFT tried 3 of the lowest paths, and a lower one may exist. Moves between sites and conformers are taken to be faster than the step. One calculator jumped between all these structures, which is the likely cause of any warning on its trajectory's energy.", "known_errors": ["Against 15 barriers of small molecules on Ru, Rh, Ir and NiAl, derived from measurements (three are those of functionals that match molecular beams, one of them RPBE), the mean absolute error was 0.41 eV (46% of the mean size) in rev-vdW-DF2, 0.50 (55%) in r²SCAN+rVV10, 0.35 (39%) in optB88-vdW and 0.16 (18%) in RPBE. On average rev-vdW-DF2 put the 7 from the gas 0.56 eV (77%) too low, the 5 splittings on the surface 0.29 eV (31%) too low and the 3 recombinations 0.28 eV (22%) too high. In rev-vdW-DF2, 29 differences between them of over 0.2 eV (0.87 on average) were 58% off, and 86% had the right sign. So rev-vdW-DF2 missed our pass mark (0.2 eV and 25%, with differences under 50% off and 85% right in sign). RPBE met it. Trends between faces are barely tested. No measured case had a halogen, a precursor or a large ligand, or was on Mo or a silicide.", "A random 162 steps were searched again on PET-MAD alone, about three times as hard and from another seed. In rev-vdW-DF2 its top was over 0.1 eV lower (about 14% of a typical barrier) in 24, and that much higher in 11. Only 10 of the lower ones were converged saddles that lead to the products, and those were at most 0.5 eV lower.", "As a test of the program alone, VASP made r²SCAN+rVV10 single points on the same structures for 1099 steps of smaller fragments without spin. Its barriers differed from our DFT code's by a mean 0.004 eV (0.6% of their mean size), and by at most 0.03."], "outcome": "The top is a saddle that was converged on DFT's forces, with a negative curvature along its mode. DFT relaxations from its two sides gave the structures before and after it. Those could stop at 0.05 eV/Å, so either may be a shelf and no true minimum.", "top_above_the_reactants_eV": {"rev-vdW-DF2": 0.75, "r²SCAN+rVV10": 0.91, "optB88-vdW": 0.79, "RPBE": 0.77, "range": "0.16 eV, 20% of their mean size (0.16 eV without RPBE)"}, "reaction_energy_eV": {"rev-vdW-DF2": 0.01, "r²SCAN+rVV10": 0.0, "optB88-vdW": -0.05, "RPBE": 0.01, "range": "0.06 eV, of values near zero (0.06 eV without RPBE)", "signs": "too near zero to tell"}, "rates": {"about": "By transition-state theory, at kT/h over the highest in free energy of the top and the two sides, with no tunnelling, diffusion or count of equivalent paths. Where two fragments meet, a constant is per site, and is to be multiplied by both coverages. The adsorbate's atoms vibrate harmonically on a rigid slab, with imaginary modes and those under 50 cm⁻¹ raised to that, which understates the entropy of what is loosely bound.", "°C": [200, 300, 400], "forward": {"rev-vdW-DF2_zero_point_change_to_the_top_eV": -0.08, "rev-vdW-DF2_prefactor_over_the_top_at_300_°C_per_s": "1.8e+13", "log10_rate_constant_per_s": {"rev-vdW-DF2": [6.1, 7.4, 8.3], "r²SCAN+rVV10": [4.4, 6.0, 7.2], "optB88-vdW": [5.7, 7.1, 8.1], "RPBE": [5.9, 7.2, 8.2], "range": [1.7, 1.4, 1.1], "range_without_RPBE": [1.7, 1.4, 1.1]}}, "backward": {"rev-vdW-DF2_zero_point_change_to_the_top_eV": -0.07, "rev-vdW-DF2_prefactor_over_the_top_at_300_°C_per_s": "2.6e+13", "log10_rate_constant_per_s": {"rev-vdW-DF2": [6.3, 7.6, 8.5], "r²SCAN+rVV10": [4.5, 6.1, 7.3], "optB88-vdW": [5.3, 6.7, 7.8], "RPBE": [6.0, 7.4, 8.3], "range": [1.8, 1.5, 1.2], "range_without_RPBE": [1.8, 1.5, 1.2]}}}, "in_rev-vdW-DF2": {"apart": {"SiH*": "Si to 2 Nb and 2 Si", "H*": "H to 1 Nb and 1 Si", "Si*": "Si to 1 Nb and 3 Si"}, "along_the_path": {"before": {"eV_against_the_top_on_the_structures_mesh": -0.07, "parting_Si1–H2_Å": 1.67, "bonded": "Si to 2 Nb and 2 Si; H to 1 Nb"}, "top": {"eV_against_the_top_on_the_structures_mesh": 0.0, "parting_Si1–H2_Å": 1.95, "bonded": "Si to 2 Nb and 3 Si; H to 1 Nb"}, "after": {"eV_against_the_top_on_the_structures_mesh": -0.34, "parting_Si1–H2_Å": 3.52, "bonded": "Si to 3 Nb and 3 Si; H to 1 Nb and 1 Si"}}, "at_the_top": {"bonds_to_the_slab_Å": {"Si1–Nb(s)": [2.64, 2.7], "Si1–Si(s)": [2.67, 2.72, 2.92], "H2–Nb(s)": [1.94]}, "bader_charge_e": -0.4, "bader_charges_e": {"Si1": 0.03, "H2": -0.43}, "work_function_eV": {"clean": 4.98, "with_it": 4.91}, "d_band_centre_of_the_bonded_atoms_when_clean_eV": 0.62, "largest_move_of_a_slab_atom_Å": 0.09, "wavenumbers_cm-1": "450i 97 184 225 767 1209", "structure_Å": "Si1 0.00 0.00 1.00; H2 1.91 -0.40 1.01; Nb(s) 0.16 1.63 -1.15; Nb(s) 1.58 -1.27 -0.69; Si(s) -2.21 0.53 -0.41; Si(s) -0.76 -2.40 -0.02; Si(s) 2.48 1.22 0.05"}}, "run_times": ["a search for a fragment's poses with the learned potential PET-MAD (89 atoms): 114 s on 16 vCPUs (AMD EPYC).", "a search for a step's saddles with the learned potential PET-MAD (89 atoms): 909 s on 16 vCPUs (AMD EPYC).", "rev-vdW-DF2 search for a saddle and its ends in our DFT code, with the learned potential PET-MAD choosing the steps, 2 runs (89 atoms): 608 to 801 s each on 16 vCPUs (AMD EPYC).", "rev-vdW-DF2 relaxation of a slab in our DFT code (87 atoms): 33 s on 16 vCPUs (AMD EPYC).", "rev-vdW-DF2 single point on a slab in our DFT code, with a search for lower electronic states, 3 runs (87 to 89 atoms): 16 to 288 s each on 16 vCPUs (AMD EPYC).", "r²SCAN+rVV10 single point on a slab in our DFT code, with a search for lower electronic states, 2 runs (87 to 89 atoms): 126 to 177 s each on 16 vCPUs (AMD EPYC).", "optB88-vdW single point on a slab in our DFT code, with a search for lower electronic states, 2 runs (87 to 89 atoms): 36 to 54 s each on 16 vCPUs (AMD EPYC).", "RPBE single point on a slab in our DFT code, with a search for lower electronic states, 2 runs (87 to 89 atoms): 31 to 39 s each on 16 vCPUs (AMD EPYC).", "searches for saddles and their ends with a learned potential, and not DFT (89 atoms): 10 s on one shared H100.", "rev-vdW-DF2 force constants of an adsorbate by finite differences in our DFT code (89 atoms): 140 s on 16 vCPUs (AMD EPYC)."]}